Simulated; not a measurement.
{"formula": "Bi2MnGeS6", "space_group": "R3", "property": "magnetic ground state among collinear orders", "method": {"name": "r²SCAN", "program": "dft", "known_error": "On insulators without a U in our tests, it told rightly whether a magnet has a net moment or is an antiferromagnet in 124 of 135, missed measured ordered moments by 0.4 μB on average, and gave an order to 9 of 22 that really have none. Its competing phases and elements may have used any of our builds. Put on one zero, their energies agreed within 0.13 meV per atom in nine of ten, but about one magnetic run in fifty ended in another state."}, "notes": ["The moments are spins alone, and a site's is that within a sphere whose radius is about 0.4 of its atom's shortest bond.", "A label such as S1 counts that element's sites, in the structure's order.", "The values with spin–orbit coupling rest on a further run, with no atom moved and the spins started along c. All the others leave it out.", "Without spin–orbit coupling, the gap in r²SCAN of a compound of Pb, Bi or Po can be far wider than the real one, as it is in PbTe and Bi₂Te₃."], "caution": "Some of these results are doubtful; see the notes after them.", "values": {"magnetic_order": "antiferromagnetic", "kind_of_order_is_decided_in_this_method": true, "net_moment_μB_per_formula_unit": 0.0, "site_moments_μB": {"Mn": [4.16, -4.16], "S1": [0.03, -0.03, 0.0]}, "with_spin_orbit": {"sizes_of_spin_moments_μB": {"Mn": 4.15}}, "without_it_on_the_same_k_points": {"sizes_of_spin_moments_μB": {"Mn": 4.16}}, "list_of_orders": [{"order": "the ground state's order (spins opposed in 2/3 of the Mn–Mn pairs at 6.76 Å and 2/3 at 6.91 Å)", "energy_meV_per_magnetic_atom": -47}, {"order": "spins opposed in none of the Mn–Mn pairs at 6.76 Å and all at 6.91 Å", "energy_meV_per_magnetic_atom": -32}, {"order": "spins opposed in 2/3 of the Mn–Mn pairs at 6.76 Å and 1/3 at 6.91 Å", "energy_meV_per_magnetic_atom": -28}, {"order": "parallel spins", "energy_meV_per_magnetic_atom": 0}]}, "structure": {"cell": {"a": 6.749, "c": 17.117}, "sites": [["Bi", "3a", 0, 0, 0], ["Bi", "3a", 0, 0, 0.5018], ["Mn", "3a", 0, 0, 0.7111], ["Ge", "3a", 0, 0, 0.2063], ["S", "9b", -0.0224, 0.5865, 0.4454], ["S", "9b", 0.0785, 0.337, 0.2782]], "relaxed_in": "r²SCAN", "starting_structure": "a calculated one from the Alexandria database"}, "ground_state": {"method": "r²SCAN", "program": "dft", "energy_above_hull_meV_per_atom": 123}, "notes_on_the_results": {"notes": ["By their coarse meshes of k-points, the list's energies can be several meV off.", "Spins are opposed in 2/3 of the Mn–Mn pairs at 6.75 Å and in 2/3 at 6.91 Å. The spins form alternating (012) layers, 4.8 Å apart. With its spins parallel, the net moment is 5.00 μB per formula unit, which counts the spin outside the spheres too.", "This is the lowest state found from four collinear starts. The list's distances and energies, per Mn, are from rougher runs with fewer k-points, on the structure relaxed from parallel spins. With the two compared states relaxed and with the full k-points, this state lies 53 meV per Mn below parallel spins.", "In its magnetic order, a distortion strains the crystal by up to 0.5% and shifts atoms by up to 0.01 Å, which is averaged out in the structure that is given. Before that averaging, Mn has 6 S at 2.47 to 2.66 Å."]}}